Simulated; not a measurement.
{"formula": "CaRh2Ga2", "space_group": "P4/nmm", "property": "Bader charges", "method": {"name": "r²SCAN, with Bader's analysis of the density", "program": "our DFT code", "known_error": "In our tests on over 100 crystals, our DFT code's and VASP's mean charges of an element differed by 0.01 e in the median, and by about 0.3 e at most, in perchlorates, where our DFT code's match a calculation with all the electrons."}, "notes": ["Sites are numbered by element in the order of the structure's list, and are given only where an element's atoms differ by 0.05 e or more.", "A Bader charge is not an oxidation state: in a salt it's usually smaller, and in an alloy it also counts how the atoms share the space.", "Our own script averages the atoms' charges, and gives any maximum of the density on a bond between two like atoms of a non-metal or metalloid to those atoms.", "Electrons between the atoms, as in an electride, count as an atom's unless the density has a maximum there."], "caution": "The crystal's structure or ground state is in some doubt; see the notes after the results.", "structure": {"origin_choice": 2, "cell": {"a": 4.291, "c": 9.801}, "sites": [["Ca", "2c", 0.25, 0.25, 0.2373], ["Rh", "2a", 0.75, 0.25, 0], ["Rh", "2c", 0.25, 0.25, 0.6255], ["Ga", "2b", 0.75, 0.25, 0.5], ["Ga", "2c", 0.25, 0.25, 0.8767]], "relaxed_in": "r²SCAN", "starting_structure": "a calculated one from the Open Quantum Materials Database"}, "values": {"mean_charges_e": {"Ca": 1.44, "Rh": -0.99, "Ga": 0.27}, "charges_of_unlike_sites_e": {"Rh1": -0.84, "Rh2": -1.14, "Ga1": 0.31, "Ga2": 0.23}, "mean_basin_volumes_Å3": {"Ca": 13.6, "Rh": 22.6, "Ga": 15.7}}, "ground_state": {"method": "r²SCAN", "program": "our DFT code", "energy_above_hull_meV_per_atom": 14, "magnetic_order": "none"}, "notes_on_the_results": {"notes": ["The remaining notes are on the crystal's structure and ground state.", "The crystal lies 14 meV per atom above another structure of this formula, one from OQMD in space group I4/mmm."]}, "run_times": {"this_property": ["Our DFT code, r²SCAN single point with Bader charges (10 atoms, 486 k-points): 27 s on 4 vCPUs (AMD EPYC)."]}}